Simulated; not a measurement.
{"molecule": "MoF5(OH)", "what": "How pentafluoro(hydroxo)molybdenum ionises, takes up an electron and breaks into ions, in the gas", "formula": "HF5MoO", "ligands": {"OH": "hydroxo"}, "about": "Each species is calculated as one molecule in vacuum, in its lowest form found. Molecules are chosen to fill series, and some have never been made.", "series": ["The ions of MoF5X, in the gas", "The ions of MoFₙ(OH), in the gas", "Ions by the loss of F from MoF5X, in the gas", "Ions by the loss of F from MoFₙ(OH), in the gas", "Ions by the loss of X from MoF5X, in the gas", "Ions by the loss of OH from MoFₙ(OH), in the gas"], "method": {"program": "PySCF 2.15.1, with density fitting. Our own code converges most of its orbitals, by direct minimisation, moves the atoms, and does some of its sums in a faster order.", "structures": "Relaxed in ωB97X-D3(BJ) and def2-TZVP (def2-SVP on C and H past 12 atoms), with core potentials beyond Kr, and with diffuse s and p functions for an anion. Differences of its forces gave the harmonic vibrations. Hirshfeld's charges and spins rest on spherical, spin-restricted Hartree–Fock atoms in their ground configurations, with fractional fillings.", "search": "A neutral's shapes, conformers and spins were searched with the learned potential OrbMol-v2, and then with DFT. Each ion was relaxed in its likely spins, first in def2-SVP, from the neutral's structure, from forms that the potential proposed and, with up to 8 atoms, from stretched and bent ones. It's the lowest form that any start reached, even if its bonds changed. Other isomers weren't searched for, and may lie lower.", "energies": "Differences of single points on those structures, with all electrons and scalar relativity (X2C), in x2c-TZVPPall with diffuse s, p and d functions (on H, x2c-TZVPall with a diffuse s). Each electronic state is the lowest found in ωB97X-D3(BJ), and the other methods start from it. Open shells are unrestricted, and so is a singlet where that was found to lower it. The main method is ωB97M-V, whose VV10 term is added after convergence, and B2GP-PLYP is a double hybrid. Each species has the spin that is lowest in ωB97M-V, unless all three other functionals put another lower. PBE0, and r²SCAN more so, tend to spread a hole or an extra electron too widely, which makes such ions too stable. An anion counts only if it holds its electron, in ωB97M-V and at its own structure, since the energy of one that doesn't depends on the basis.", "CCSD(T)": "On BHandHLYP's determinant of the same state, in x2c-QZVPPall with diffuse s to f functions (on H, x2c-TZVPPall with diffuse s and p). The empty orbitals are cut to the natural ones with fillings over about 10⁻⁴, and MP2 adds the rest. The valence is correlated, with the outer core of groups 1 to 12 and the filled d shell of groups 13 and 14. It isn't extrapolated to a complete basis.", "shared_terms": "Every method's value includes the same spin–orbit shift, from two-component X2C with Boettger's screening, in a split-valence basis, with 30% exact and 70% non-collinear Slater exchange, whose spin part is scaled where a transition metal's spin would otherwise change. In tests that scaling itself lowered a state by up to 0.14 eV (2% of an ionisation energy), and which states had it isn't recorded. The shift can also miss much of a degenerate level's lowering, which matters most in small radicals of heavy metals. Adiabatic values and thresholds are for 0 K, with the same unscaled zero-point energies. Vertical ones have none. An affinity is positive where the anion lies below the neutral.", "neutrals_whose_search_was_refined_in_PBE0-D3(BJ)_in_dft": ["MoF5(OH)", "MoF4(OH)", "MoF5", "OH"]}, "checks_against_measurements": ["On 24 measured vertical ionisation energies of transition metals' compounds (d⁰ and d¹⁰ halides and oxides, metallocenes and two carbonyls), ωB97M-V is off by a mean of 0.22 eV (2.3%), which passes the limit of 5% that was set beforehand, as do its trends. It had no case like this one, so this counts as unchecked.", "On 23 measured adiabatic ionisation energies of transition metals' compounds (small oxides, carbonyls, Cp compounds and three monofluorides), ωB97M-V is off by a mean of 0.22 eV (2.9%), which passes the limit of 5% that was set beforehand, as do its trends. It had no case like this one, so this counts as unchecked.", "On 36 measured adiabatic electron affinities of transition metals' compounds (mostly oxides and carbonyls, with only two halides), ωB97M-V is off by a mean of 0.20 eV (9.8%), which passes the limit of 12% that was set beforehand, as do its trends. It had no case like this one, so this counts as unchecked.", "On 14 measured vertical detachment energies (two thirds of them of metal halides' closed-shell anions), ωB97M-V is off by a mean of 0.13 eV (2.7%), but that is too few to judge. It gave no value for 1 more. Its mean signed error is -2.0%, and its largest is 0.22 eV. Its differences between related molecules are 17% off, and 5 of the 5 that are clearly not zero have the right sign. The other methods' mean errors are PBE0-D3(BJ) 11.1% on 14, r²SCAN-D4 15.0% on 14, B2GP-PLYP-D3(BJ) 5.4% on 14, CCSD(T) 1.2% on 14.", "On 16 measured thresholds of dissociative ionisation (of halomethanes, three hydrides and three carbonyls), ωB97M-V is off by a mean of 0.25 eV (2.1%), which passes the limit of 3% that was set beforehand, as do its trends. It had no case like this one, so this counts as unchecked.", "Vertical affinities and the other thresholds have no check of their own."], "check_of_the_search": "120 of these molecules, of up to 25 atoms, were drawn at random and calculated again from other starts, with twice the search. Of 63 main-group ones, 59 kept their ionisation energies and adiabatic affinity within 0.05 eV (about 0.5% of an ionisation energy), and in 1 a value changed by over 0.2 eV or only one search found the ion. Of 57 with a transition metal, 54 kept their ionisation energies and adiabatic affinity within 0.05 eV (about 0.5% of an ionisation energy), and in none a value changed by over 0.2 eV or only one search found the ion.", "check_in_a_second_code": "Psi4 1.11 repeated ωB97M-V's single points for 56 small molecules drawn at random, from its own first guess and with no search for the electronic state. Of 99 adiabatic ionisation energies and affinities, 88 agree within 0.02 eV (about 0.2% of an ionisation energy, or 1% of an affinity), and 9 differ by over 0.1 eV. In 8 of those Psi4's total energies are the higher, as they would be if it stopped in a higher state. The median difference is 0.3 meV. ", "doubts": ["Some of these results are doubtful; see the notes after them."], "ionisation": {"vertical_ionisation_energy": {"eV": {"ωB97M-V": 13.74, "PBE0-D3(BJ)": 13.52, "r²SCAN-D4": 13.11, "B2GP-PLYP-D3(BJ)": 13.71, "CCSD(T)": 13.77}, "agreement": "They agree on its sign, and span 0.66 eV (5% of ωB97M-V's).", "of_which_eV": {"spin–orbit": 0.0}}, "adiabatic_ionisation_energy": {"eV": {"ωB97M-V": 11.75, "PBE0-D3(BJ)": 11.69, "r²SCAN-D4": 11.65, "B2GP-PLYP-D3(BJ)": 11.79, "CCSD(T)": 11.83}, "agreement": "They agree on its sign, and span 0.18 eV (2% of ωB97M-V's).", "of_which_eV": {"zero-point": -0.03, "spin–orbit": 0.0}}, "the_ion's_relaxation_from_the_neutral's_structure_in_ωB97M-V_eV": -1.96, "the_orbital_that_is_emptied_in_ωB97M-V": {"percent_on": {"O 2p": 73, "F 2p": 23}, "rms_radius_Å": 1.4, "without_that_electron_it_is_a": "doublet"}}, "attachment": {"vertical_electron_affinity": {"eV": {"ωB97M-V": 3.21, "PBE0-D3(BJ)": 3.0, "r²SCAN-D4": 2.48, "B2GP-PLYP-D3(BJ)": 2.91, "CCSD(T)": 3.11}, "agreement": "They agree on its sign, and span 0.73 eV (23% of ωB97M-V's).", "of_which_eV": {"spin–orbit": 0.04}}, "adiabatic_electron_affinity": {"eV": {"ωB97M-V": 3.89, "PBE0-D3(BJ)": 3.65, "r²SCAN-D4": 3.28, "B2GP-PLYP-D3(BJ)": 3.63, "CCSD(T)": 3.8}, "agreement": "They agree on its sign, and span 0.61 eV (16% of ωB97M-V's).", "of_which_eV": {"zero-point": 0.03, "spin–orbit": 0.01}}, "anion's_vertical_detachment_energy": {"eV": {"ωB97M-V": 4.46, "PBE0-D3(BJ)": 4.21, "r²SCAN-D4": 3.64, "B2GP-PLYP-D3(BJ)": 4.03, "CCSD(T)": 4.28}, "agreement": "They agree on its sign, and span 0.82 eV (18% of ωB97M-V's).", "of_which_eV": {"spin–orbit": 0.01}}, "the_ion's_relaxation_from_the_neutral's_structure_in_ωB97M-V_eV": -0.68, "the_extra_electron's_orbital_in_the_relaxed_anion_in_ωB97M-V": {"percent_on": {"Mo 4d": 64, "F 2p": 23, "beyond the free atoms' filled and partly filled shells": 7}, "rms_radius_Å": 1.3, "without_that_electron_it_is_a": "singlet"}}, "breaking": {"a_threshold_is": "The least energy that an electron has to bring, for two parts at rest in their lowest forms. An ion can appear later than that, since no barrier or rate of breaking is calculated, and attachment happens only at the molecule's resonances, which aren't calculated either. A negative threshold means that the step gives out energy. To break a bond into neutrals or an ion pair, an electron usually has to excite the molecule first, which can take several eV more than the energy given. Only the breaks that are listed were calculated, and another, such as one within a ligand or the loss of H2 or HX, may need less.", "breaks": [{"parts": [{"species": "MoF4(OH)", "name": "tetrafluoro(hydroxo)molybdenum", "spins": {"MoF4(OH)": "doublet", "MoF4(OH)⁺": "singlet", "MoF4(OH)⁻": "triplet"}, "in_ωB97M-V_eV": {"adiabatic ionisation energy": 9.66, "adiabatic electron affinity": 3.0}}, {"species": "F", "name": "fluorine atom", "spins": {"F": "doublet", "F⁺": "triplet", "F⁻": "singlet"}, "in_ωB97M-V_eV": {"adiabatic ionisation energy": 17.43, "adiabatic electron affinity": 3.34}}], "thresholds": [{"bond dissociation energy at 0 K": "MoF5(OH) → MoF4(OH) + F", "eV": {"ωB97M-V": 3.33, "PBE0-D3(BJ)": 3.39, "r²SCAN-D4": 3.93, "B2GP-PLYP-D3(BJ)": 3.55, "CCSD(T)": 3.47}, "agreement": "They agree on its sign, and span 0.60 eV (18% of ωB97M-V's).", "of_which_eV": {"zero-point": -0.05, "spin–orbit": -0.01}}, {"dissociative ionisation": "e⁻ + MoF5(OH) → MoF4(OH)⁺ + F + 2 e⁻", "eV": {"ωB97M-V": 12.99, "PBE0-D3(BJ)": 12.9, "r²SCAN-D4": 13.11, "B2GP-PLYP-D3(BJ)": 12.98, "CCSD(T)": 13.05}, "agreement": "They agree on its sign, and span 0.21 eV (2% of ωB97M-V's).", "of_which_eV": {"zero-point": -0.1, "spin–orbit": 0.0}, "dissociation_energy_of_MoF5(OH)⁺_into_these_in_ωB97M-V_eV": 1.24}, {"dissociative ionisation": "e⁻ + MoF5(OH) → MoF4(OH) + F⁺ + 2 e⁻", "eV": {"ωB97M-V": 20.76, "PBE0-D3(BJ)": 20.82, "r²SCAN-D4": 21.45, "B2GP-PLYP-D3(BJ)": 20.92, "CCSD(T)": 20.8}, "agreement": "They agree on its sign, and span 0.69 eV (3% of ωB97M-V's).", "of_which_eV": {"zero-point": -0.05, "spin–orbit": -0.01}, "dissociation_energy_of_MoF5(OH)⁺_into_these_in_ωB97M-V_eV": 9.01}, {"dissociative attachment": "e⁻ + MoF5(OH) → MoF4(OH)⁻ + F", "eV": {"ωB97M-V": 0.33, "PBE0-D3(BJ)": 0.56, "r²SCAN-D4": 1.36, "B2GP-PLYP-D3(BJ)": 0.66, "CCSD(T)": 0.47}, "agreement": "They agree on its sign, and span 1.03 eV (312% of ωB97M-V's).", "of_which_eV": {"zero-point": -0.1, "spin–orbit": -0.01}, "dissociation_energy_of_MoF5(OH)⁻_into_these_in_ωB97M-V_eV": 4.22}, {"dissociative attachment": "e⁻ + MoF5(OH) → MoF4(OH) + F⁻", "eV": {"ωB97M-V": -0.01, "PBE0-D3(BJ)": 0.17, "r²SCAN-D4": 0.64, "B2GP-PLYP-D3(BJ)": 0.2, "CCSD(T)": 0.13}, "agreement": "They leave its sign open, as one is within 0.05 eV of zero, and span 0.65 eV.", "of_which_eV": {"zero-point": -0.05, "spin–orbit": -0.01}, "dissociation_energy_of_MoF5(OH)⁻_into_these_in_ωB97M-V_eV": 3.89}, {"ion pair": "e⁻ + MoF5(OH) → MoF4(OH)⁺ + F⁻ + e⁻", "eV": {"ωB97M-V": 9.66, "PBE0-D3(BJ)": 9.68, "r²SCAN-D4": 9.82, "B2GP-PLYP-D3(BJ)": 9.62, "CCSD(T)": 9.71}, "agreement": "They agree on its sign, and span 0.20 eV (2% of ωB97M-V's).", "of_which_eV": {"zero-point": -0.1, "spin–orbit": 0.0}}]}, {"parts": [{"species": "MoF5", "name": "molybdenum pentafluoride", "spins": {"MoF5": "doublet", "MoF5⁺": "singlet", "MoF5⁻": "triplet"}, "in_ωB97M-V_eV": {"adiabatic ionisation energy": 10.23, "adiabatic electron affinity": 3.35}}, {"species": "OH", "name": "hydroxyl radical", "spins": {"OH": "doublet", "OH⁺": "triplet", "OH⁻": "singlet"}, "in_ωB97M-V_eV": {"adiabatic ionisation energy": 12.98, "adiabatic electron affinity": 1.7}}], "thresholds": [{"bond dissociation energy at 0 K": "MoF5(OH) → MoF5 + OH", "eV": {"ωB97M-V": 2.65, "PBE0-D3(BJ)": 2.73, "r²SCAN-D4": 3.17, "B2GP-PLYP-D3(BJ)": 2.94, "CCSD(T)": 2.87}, "agreement": "They agree on its sign, and span 0.52 eV (20% of ωB97M-V's).", "of_which_eV": {"zero-point": -0.16, "spin–orbit": -0.01}}, {"dissociative ionisation": "e⁻ + MoF5(OH) → MoF5⁺ + OH + 2 e⁻", "eV": {"ωB97M-V": 12.88, "PBE0-D3(BJ)": 12.8, "r²SCAN-D4": 12.84, "B2GP-PLYP-D3(BJ)": 12.91, "CCSD(T)": 12.97}, "agreement": "They agree on its sign, and span 0.17 eV (1% of ωB97M-V's).", "of_which_eV": {"zero-point": -0.11, "spin–orbit": 0.0}, "dissociation_energy_of_MoF5(OH)⁺_into_these_in_ωB97M-V_eV": 1.13}, {"dissociative ionisation": "e⁻ + MoF5(OH) → MoF5 + OH⁺ + 2 e⁻", "eV": {"ωB97M-V": 15.62, "PBE0-D3(BJ)": 15.69, "r²SCAN-D4": 16.16, "B2GP-PLYP-D3(BJ)": 15.87, "CCSD(T)": 15.79}, "agreement": "They agree on its sign, and span 0.54 eV (3% of ωB97M-V's).", "of_which_eV": {"zero-point": -0.2, "spin–orbit": -0.01}, "dissociation_energy_of_MoF5(OH)⁺_into_these_in_ωB97M-V_eV": 3.87}, {"dissociative attachment": "e⁻ + MoF5(OH) → MoF5⁻ + OH", "eV": {"ωB97M-V": -0.7, "PBE0-D3(BJ)": -0.44, "r²SCAN-D4": 0.29, "B2GP-PLYP-D3(BJ)": -0.31, "CCSD(T)": -0.5}, "agreement": "They disagree on its sign, and span 0.99 eV (141% of ωB97M-V's).", "of_which_eV": {"zero-point": -0.2, "spin–orbit": -0.01}, "dissociation_energy_of_MoF5(OH)⁻_into_these_in_ωB97M-V_eV": 3.19}, {"dissociative attachment": "e⁻ + MoF5(OH) → MoF5 + OH⁻", "eV": {"ωB97M-V": 0.94, "PBE0-D3(BJ)": 1.15, "r²SCAN-D4": 1.55, "B2GP-PLYP-D3(BJ)": 1.2, "CCSD(T)": 1.09}, "agreement": "They agree on its sign, and span 0.61 eV (65% of ωB97M-V's).", "of_which_eV": {"zero-point": -0.16, "spin–orbit": -0.01}, "dissociation_energy_of_MoF5(OH)⁻_into_these_in_ωB97M-V_eV": 4.83}, {"ion pair": "e⁻ + MoF5(OH) → MoF5⁺ + OH⁻ + e⁻", "eV": {"ωB97M-V": 11.17, "PBE0-D3(BJ)": 11.22, "r²SCAN-D4": 11.23, "B2GP-PLYP-D3(BJ)": 11.17, "CCSD(T)": 11.19}, "agreement": "They agree on its sign, and span 0.06 eV (1% of ωB97M-V's).", "of_which_eV": {"zero-point": -0.11, "spin–orbit": 0.0}}]}], "notes": ["In ωB97M-V the lowest dissociative ionisation here is e⁻ + MoF5(OH) → MoF5⁺ + OH + 2 e⁻, at 12.88 eV. It's the lowest in the other methods too.", "In ωB97M-V the lowest dissociative attachment here is e⁻ + MoF5(OH) → MoF5⁻ + OH, at -0.70 eV. It's the lowest in the other methods too."]}, "structures": [{"species": "MoF5(OH)", "spin": "singlet", "in_ωB97X-D3(BJ)": {"parts": [{"part": "Mo", "count": 1, "Hirshfeld_charge_e": 1.12}, {"part": "F", "count": 4, "distances_Å": {"Mo–F": 1.83}, "Hirshfeld_charge_e": -0.21}, {"part": "F", "count": 1, "distances_Å": {"Mo–F": 1.845}, "Hirshfeld_charge_e": -0.23}, {"part": "OH", "count": 1, "distances_Å": {"Mo–O": 1.819}, "Hirshfeld_charge_e": -0.05}], "angles_degrees": {"F–Mo–F": [85, 87, 88, 92, 96, 172, 179], "F–Mo–O": [85, 93, 94, 170]}, "zero_point_energy_eV": 0.698, "harmonic_wavenumbers_cm⁻¹": "107 110 140 212 251 274 310 327 334 429 543 638 650 734 739 754 817 3882", "atoms_Å": "Mo 0.000 0.000 0.000; F -0.755 -0.003 -1.667; F 1.038 -1.476 -0.389; F 1.376 0.955 -0.733; F -1.043 1.439 0.399; F 0.823 0.237 1.616; O -1.195 -1.205 0.656; H -1.238 -2.164 0.722"}}, {"species": "MoF5(OH)⁺", "spin": "doublet", "⟨S²⟩_in_ωB97M-V": 0.75, "starts_relaxed": {"by the learned potential": 20, "by DFT": 6}, "in_ωB97X-D3(BJ)": {"parts": [{"part": "Mo", "count": 1, "Hirshfeld_charge_e": 1.26, "Hirshfeld_spin": 0.01}, {"part": "F", "count": 4, "distances_Å": {"Mo–F": 1.786}, "Hirshfeld_charge_e": -0.11, "Hirshfeld_spin": 0.01}, {"part": "F", "count": 1, "distances_Å": {"Mo–F": 1.753}, "Hirshfeld_charge_e": -0.06, "Hirshfeld_spin": -0.01}, {"part": "OH", "count": 1, "distances_Å": {"Mo–O": 2.276}, "Hirshfeld_charge_e": 0.27, "Hirshfeld_spin": 0.97}], "angles_degrees": {"F–Mo–F": [88, 99, 100, 103, 154, 161], "F–Mo–O": [77, 79, 82, 179]}, "zero_point_energy_eV": 0.669, "harmonic_wavenumbers_cm⁻¹": "120 149 164 171 230 251 257 265 272 320 356 643 707 798 807 818 850 3617", "atoms_Å": "Mo 0.000 0.000 0.000; F -0.992 -0.341 -1.446; F 0.783 -1.594 -0.255; F 1.275 1.028 -0.625; F -1.194 1.242 0.452; F 0.422 -0.152 1.729; O -1.671 -1.307 0.825; H -1.570 -2.287 0.868"}}, {"species": "MoF5(OH)⁻", "spin": "doublet", "⟨S²⟩_in_ωB97M-V": 0.75, "starts_relaxed": {"by the learned potential": 20, "by DFT": 6}, "in_ωB97X-D3(BJ)": {"parts": [{"part": "Mo", "count": 1, "Hirshfeld_charge_e": 0.86, "Hirshfeld_spin": 0.81}, {"part": "F", "count": 2, "distances_Å": {"Mo–F": 1.861}, "Hirshfeld_charge_e": -0.29, "Hirshfeld_spin": -0.01}, {"part": "F", "count": 2, "distances_Å": {"Mo–F": 1.921}, "Hirshfeld_charge_e": -0.34, "Hirshfeld_spin": 0.05}, {"part": "F", "count": 1, "distances_Å": {"Mo–F": 1.896}, "Hirshfeld_charge_e": -0.32, "Hirshfeld_spin": 0.06}, {"part": "OH", "count": 1, "distances_Å": {"Mo–O": 1.913}, "Hirshfeld_charge_e": -0.26, "Hirshfeld_spin": 0.04}], "angles_degrees": {"F–Mo–F": [87, 89, 91, 92, 174, 177], "F–Mo–O": [87, 90, 93, 179]}, "zero_point_energy_eV": 0.664, "harmonic_wavenumbers_cm⁻¹": "110 145 176 210 229 248 256 265 279 409 551 554 610 638 651 691 855 3838", "atoms_Å": "Mo 0.000 0.000 0.000; F -0.533 0.033 -1.782; F 0.990 -1.608 -0.355; F 1.483 1.112 -0.527; F -1.053 1.533 0.373; F 0.712 0.028 1.719; O -1.460 -1.123 0.517; H -1.224 -2.053 0.420"}}], "notes_on_the_results": {"doubts": ["CCSD(T) is unsure, since its triples move it by 1.02 eV for e⁻ + MoF5(OH) → MoF5⁻ + OH (and over 0.6 eV for the vertical electron affinity, the anion's vertical detachment energy and 5 more thresholds).", "MoF4(OH)⁺ keeps 2 imaginary modes, of up to 104i cm⁻¹, which pushing the atoms that way didn't remove."]}, "run_times": ["ωB97X-D3(BJ) relaxations of a neutral species, with its vibrations, and its single points in four functionals and with spin–orbit coupling, and its ions at that structure, its Hartree–Fock orbitals and its dipole in small fields, in PySCF, 2 runs (7 to 8 atoms): 810 to 940 s each on 8 vCPUs (AMD EPYC, Intel Xeon).", "CCSD(T) in a quadruple-zeta basis, in PySCF, 18 runs (6 to 8 atoms): 188 to 4,439 s each on 32 vCPUs (AMD EPYC, Intel Xeon).", "search over the ions' shapes, conformers and spins, with the learned potential OrbMol-v2, 3 runs (6 to 8 atoms): 24 to 39 s each on 4 vCPUs (AMD EPYC, Intel Xeon).", "ωB97X-D3(BJ) relaxations of a cation, with its vibrations, and its single points in four functionals and with spin–orbit coupling, in PySCF, 2 runs (7 to 8 atoms): 469 to 1,057 s each on 8 vCPUs (AMD EPYC).", "ωB97X-D3(BJ) relaxations of an anion, with its vibrations, and its single points in four functionals and with spin–orbit coupling, in PySCF, 2 runs (7 to 8 atoms): 1,293 to 1,457 s each on 8 vCPUs (AMD EPYC).", "ωB97X-D3(BJ) relaxations of a neutral species, with its vibrations, and its single points in four functionals and with spin–orbit coupling, and its ions at that structure, its Hartree–Fock orbitals and its dipole in small fields, in PySCF, 3 runs (1 to 6 atoms): 14 to 925 s each on 4 vCPUs (AMD EPYC).", "CCSD(T) in a quadruple-zeta basis, in PySCF, 6 runs (1 to 2 atoms): 7 to 8 s each on 4 vCPUs (AMD EPYC).", "ωB97X-D3(BJ) relaxations of a cation, with its vibrations, and its single points in four functionals and with spin–orbit coupling, in PySCF, 3 runs (1 to 6 atoms): 10 to 471 s each on 4 vCPUs (AMD EPYC).", "ωB97X-D3(BJ) relaxations of an anion, with its vibrations, and its single points in four functionals and with spin–orbit coupling, in PySCF, 3 runs (1 to 6 atoms): 13 to 2,392 s each on 4 vCPUs (AMD EPYC)."]}